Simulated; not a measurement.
{"formula": "U3O7S", "space_group": "Pm", "property": "relaxed structure and formation energy", "method": {"name": "r²SCAN+U (U = 1 eV on uranium)", "program": "dft", "known_error": "On oxides and halides of Ce and uranium in our tests, it missed measured formation enthalpies by 0.04 eV per atom on average."}, "notes": ["A learned potential took the relaxation's first steps, and DFT finished it. No distortion of lower symmetry was looked for, except any that an order of spins or orbitals brings, so the crystal may be unstable against one.", "The values with spin–orbit coupling rest on a further run, with no atom moved and the spins started along c. All the others leave it out.", "The hull is built from a list of measured and predicted phases of these elements, in the same method. Most of those were relaxed by a learned potential and then loosely by DFT, which in a few left the potential's cell as it was.", "The energies of the metals with a U, and of O₂, F₂ and Cl₂, each have a shift that is fitted to measured formation enthalpies.", "A label such as U1 counts that element's sites, in the structure's order.", "Our list of phases has no other structure of this formula, so none was compared.", "The moments on uranium are the spins alone, without the orbital moment, which opposes the spin and is usually as large or larger. The real moments on uranium, and their order, may be quite different, or they may vanish.", "Uranium has no stable isotope, so this crystal is radioactive.", "Its gap is called direct or indirect in the zone of the magnetic cell, which is twice as large as the crystal's primitive cell and folds its bands.", "The formation energy isn't corrected for spin–orbit coupling.", "In our tests on UO₂, CeO₂ and CeF₃, the gap in r²SCAN+U was about 1 to 3 eV too narrow (against the measured gaps in Chen and Kaltsoyannis, J. Phys. Chem. C 126, 11426, 2022; Lukens et al., Chemical Science, 2023; and Itoh et al., Journal of Luminescence, 2009).", "With spin–orbit coupling a gap in r²SCAN+U is usually too narrow, so it needn't be nearer the real one than the gap without.", "r²SCAN+U can choose the wrong magnetic order, or give one to a crystal that really has none.", "With a U, an order of the f orbitals can distort a crystal far more than it really does."], "caution": "Some of these results are doubtful; see the notes after them.", "structure": {"cell": {"a": 6.841, "b": 4.13, "c": 7.098, "beta": 116.66}, "sites": [["U", "1a", 0, 0, 0], ["U", "1a", 0.2972, 0, 0.5912], ["U", "1a", 0.595, 0, 0.1939], ["O", "1a", 0.2354, 0, 0.8698], ["O", "1a", 0.3064, 0, 0.2751], ["O", "1a", 0.6215, 0, 0.923], ["O", "1a", 0.9451, 0, 0.3101], ["O", "1b", 0.2959, 0.5, 0.5898], ["O", "1b", 0.5816, 0.5, 0.188], ["O", "1b", 0.9947, 0.5, 0.0041], ["S", "1a", 0.7196, 0, 0.5897]], "relaxed_in": "r²SCAN+U (U = 1 eV on uranium)", "before_relaxation": {"source": "a calculated one, made by putting other elements into a structure from the Materials Project or the Crystallography Open Database and relaxing it with the learned potential PET-OMat", "space_group": "Amm2", "cell": {"a": 4.146, "b": 12.649, "c": 6.846}, "sites": [["U", "2a", 0, 0, 0], ["U", "4d", 0, 0.2032, 0.4899], ["O", "2b", 0.5, 0, 0.9988], ["O", "4d", 0, 0.1422, 0.7925], ["O", "4d", 0, 0.1607, 0.163], ["O", "4e", 0.5, 0.203, 0.4857], ["S", "2a", 0, 0, 0.4254]]}}, "values": {"formation_energy_eV_per_atom": -3.065, "energy_above_hull_meV_per_atom": 155, "band_gap_eV": 1.2, "gap_is_direct": false, "least_direct_gap_eV": 1.23, "density_g_per_cm3": 7.95, "volume_Å3_per_atom": 16.29, "magnetic_order": "antiferromagnetic", "kind_of_order_is_decided_in_this_method": true, "net_moment_μB_per_formula_unit": 0.0, "band_gap_with_spin_orbit_eV": 0.82, "dimensions_of_bonding": 3, "is_polar": true, "nearest_neighbours_Å": {"U–O": 2.01, "U–S": 2.54}, "neighbours": {"U1 and U2": "6 O at 2.06 to 2.40 Å and 1 S at 2.67 to 2.89 Å [distorted UO₆S pentagonal bipyramid]", "U3": "6 O at 2.01 to 2.50 Å and 1 S at 2.54 Å [UO₆S pentagonal bipyramid]", "O1": "3 U (1 at 2.19, 1 at 2.20 and 1 at 2.50 Å, the nearest two 149° apart)", "O2": "3 U (1 at 2.13, 1 at 2.27 and 1 at 2.29 Å)", "O3": "3 U (1 at 2.01, 1 at 2.39 and 1 at 2.40 Å)", "O4": "3 U (1 at 2.16, 1 at 2.34 and 1 at 2.39 Å)", "O5, O6 and O7": "2 U at 2.06 to 2.07 Å (175 to 179° apart)", "S": "3 U (1 at 2.54, 1 at 2.67 and 1 at 2.89 Å)"}, "shortest_distances_of_other_pairs_Å": {"U–U": 3.6}, "lowest_mixture_of_other_formulas": [{"formula": "U2O5", "space_group": "C2/c", "share_of_atoms": 0.636, "formation_energy_eV_per_atom": -3.477, "structure_is_by_analogy": true}, {"formula": "UO2", "space_group": "Cmce", "share_of_atoms": 0.273, "formation_energy_eV_per_atom": -3.696, "structure_is_from": "our own calculations"}, {"formula": "S", "share_of_atoms": 0.091}], "energy_above_that_mixture_meV_per_atom": 155}, "notes_on_the_results": {"notes": ["The crystal's relaxation began in space group Amm2 with 11 atoms in the primitive cell, and didn't keep that symmetry.", "Through its 6 O and 1 S, each U shares edges with 4 U, and corners with 4 U.", "The formation energy is relative to uranium's fitted energy, O₂'s fitted energy and orthorhombic S₈.", "Occupations of the f shells' natural orbitals, out of 1 for each spin, with U = 1 eV on uranium: U2, majority 0.99, 0.29, 0.22, 0.14, 0.11, 0.07, 0.05 and minority 0.20, 0.16, 0.12, 0.11, 0.06, 0.05, 0.01; U3, majority 0.31, 0.27, 0.17 × 2, 0.16, 0.14, 0.05 and minority 0.32, 0.27, 0.17, 0.16, 0.14, 0.13, 0.05; U1, majority 0.98, 0.28, 0.21, 0.15, 0.11, 0.09, 0.06 and minority 0.20, 0.15, 0.12, 0.11, 0.09, 0.06, 0.02. These 5f orbitals are found without spin–orbit coupling, which would mix them, so the real states are combinations of them.", "The electrons with a U may settle in several states, and this is the lowest that a search found in this cell. The orbitals with a U have less symmetry than the starting structure, and the atoms were free to follow."]}, "run_times": {"relaxation_and_ground_state": ["The learned potential PET-OMat, first guess at the structure, which DFT may not use (11 atoms): 13 s on 4 vCPUs (AMD EPYC).", "r²SCAN+U single point, 28 runs: from 37 s (11 atoms, 48 k-points, light settings) to 4.0 min (22 atoms, 32 k-points, spin-polarised, light settings) on 4 vCPUs, summing to 49 min.", "r²SCAN+U single point, 5 runs (spin-polarised): from 43 s (11 atoms, 240 k-points) to 71 s (44 atoms, 16 k-points, light settings) on 16 vCPUs, summing to 5.0 min.", "r²SCAN+U search for the lowest filling of the orbitals, 3 runs (spin-polarised, light settings): from 74 s (11 atoms, 24 k-points) to 1.9 min (11 atoms, 18 k-points) on 4 vCPUs, summing to 4.4 min.", "r²SCAN+U relaxation, 2 runs (11 atoms, spin-polarised): 46 s (48 k-points, 4 steps) and 2.0 min (120 k-points, 14 steps) on 16 vCPUs (AMD EPYC).", "r²SCAN+U single point with band energies, 3 runs (22 atoms, spin-polarised): from 36 s (24 k-points, bands at 13 k-points) to 2.8 min (120 k-points, bands at 19 k-points) on 16 vCPUs, summing to 5.2 min.", "r²SCAN+U+SOC single point with band energies, 2 runs (22 atoms, 24 k-points): 3.7 min (bands at 13 k-points) and 89 min (with a search for the band edges over many further k-points) on 16 vCPUs.", "Together these used 32 vCPU-hours."]}}